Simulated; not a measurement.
{"formula": "MgAl11", "space_group": "P6/mmm", "property": "electric field gradients and quadrupole couplings", "method": {"name": "r²SCAN", "program": "dft", "known_error": "In our tests on 74 crystals, 83 quadrupole couplings of various elements lay typically 10% from the measured ones, and within 25% four times in five, though small ones can be far off."}, "notes": ["The gradients are for atoms at rest. Vzz is the tensor's principal value of largest size. A coupling is the size of eQVzz/h, for the isotope's tabulated quadrupole moment Q (Stone, IAEA, INDC(NDS)-0833, 2021). A site's number counts its element's sites in the structure's order."], "caution": "Some of these results are doubtful; see the notes after them.", "values": {"sites": {"Mg": {"Vzz_1e21_V_per_m2": null}, "Al1": {"Vzz_1e21_V_per_m2": 0.68, "asymmetry": 0.0, "Vzz_axis": "along c (towards a neighbouring Al)", "isotope": "27Al", "quadrupole_coupling_size_MHz": 2.41, "highest_NQR_line_MHz": 0.724}, "Al2": {"Vzz_1e21_V_per_m2": -1.2, "asymmetry": 0.12, "Vzz_axis": "at right angles to c (towards a neighbouring Al)", "isotope": "27Al", "quadrupole_coupling_size_MHz": 4.26, "highest_NQR_line_MHz": 1.27}, "Al3": {"Vzz_1e21_V_per_m2": -0.4, "asymmetry": 0.78, "Vzz_axis": "at right angles to c", "isotope": "27Al", "quadrupole_coupling_size_MHz": 1.41, "highest_NQR_line_MHz": 0.385}}}, "structure": {"cell": {"a": 9.033, "c": 2.854}, "sites": [["Mg", "1a", 0, 0, 0], ["Al", "2c", "1/3", "2/3", 0], ["Al", "3f", 0.5, 0, 0], ["Al", "6m", 0.1767, 0.3534, 0.5]], "relaxed_in": "r²SCAN", "starting_structure": "a calculated one from the Alexandria database"}, "ground_state": {"method": "r²SCAN", "program": "dft", "energy_above_hull_meV_per_atom": 80, "magnetic_order": "none"}, "notes_on_the_results": {"notes": ["In 10²¹ V/m², Vzz comes out as −0.19 (asymmetry 0.00) at Mg. That isn't given as a value, since it changes much with the k-points.", "At Al1, a coarser mesh of k-points changes the gradient by 7%.", "At Al2, a coarser mesh of k-points changes the gradient by 6%.", "At Al3, a coarser mesh of k-points changes the gradient by 18%.", "By Löwdin's projections, Al1's p orbital along the axis of Vzz holds 0.70 electrons, and the two across it 0.71 each on average; Al2's p orbital along the axis of Vzz holds 0.69 electrons, and the two across it 0.66 each on average; Al3's p orbital along the axis of Vzz holds 0.69 electrons, and the two across it 0.73 each on average. These counts move charge from anions to cations, so they compare only between sites with like neighbours, and to about 0.03 electron. In our tests an imbalance of under 0.2 electron followed the gradient poorly."]}, "run_times": {"this_property": ["r²SCAN single point with electric field gradients (12 atoms, 1,078 k-points): 5 s on 16 vCPUs (AMD EPYC).", "r²SCAN single point with electric field gradients (12 atoms, 612 k-points): 8 s on 4 vCPUs (AMD EPYC).", "r²SCAN single point (12 atoms, 612 k-points): 12 s on 4 vCPUs (AMD EPYC).", "Together these used 2.7 vCPU-minutes."]}}